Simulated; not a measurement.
{"formula": "La4AsSeS2", "space_group": "P2/m", "property": "electric field gradients and quadrupole couplings", "method": {"name": "r²SCAN+rVV10", "program": "dft", "known_error": "In our tests on 74 crystals, 83 quadrupole couplings of various elements lay typically 10% from the measured ones, and within 25% four times in five, though small ones can be far off."}, "notes": ["The gradients are for atoms at rest. Vzz is the tensor's principal value of largest size. A coupling is the size of eQVzz/h, for the isotope's tabulated quadrupole moment Q (Stone, IAEA, INDC(NDS)-0833, 2021). A site's number counts its element's sites in the structure's order."], "caution": "Some of these results are doubtful; see the notes after them.", "structure": {"cell": {"a": 7.333, "b": 4.244, "c": 7.353, "beta": 109.44}, "sites": [["La", "2m", 0.2618, 0, 0.7589], ["La", "2n", 0.2577, 0.5, 0.248], ["As", "1a", 0, 0, 0], ["Se", "1f", 0, 0.5, 0.5], ["S", "1e", 0.5, 0.5, 0], ["S", "1g", 0.5, 0, 0.5]], "relaxed_in": "r²SCAN+rVV10", "starting_structure": "a calculated one from the Alexandria database"}, "values": {"sites": {"La1": {"Vzz_1e21_V_per_m2": -3.46, "asymmetry": 0.04, "isotope": "139La", "quadrupole_coupling_size_MHz": 17.2, "highest_NQR_line_MHz": 3.69}, "La2": {"Vzz_1e21_V_per_m2": 3.19, "asymmetry": 0.26, "isotope": "139La", "quadrupole_coupling_size_MHz": 15.9, "highest_NQR_line_MHz": 3.39}, "As": {"Vzz_1e21_V_per_m2": -0.64, "asymmetry": 0.91, "Vzz_axis": "along b", "isotope": "75As", "quadrupole_coupling_size_MHz": 4.78, "highest_NQR_line_MHz": 2.7}, "Se": {"Vzz_1e21_V_per_m2": -1.36, "asymmetry": 0.6}, "S1": {"Vzz_1e21_V_per_m2": -0.57, "asymmetry": 0.58, "isotope": "33S", "quadrupole_coupling_size_MHz": 0.955, "highest_NQR_line_MHz": 0.503}, "S2": {"Vzz_1e21_V_per_m2": -0.48, "asymmetry": 0.16, "isotope": "33S", "quadrupole_coupling_size_MHz": 0.809, "highest_NQR_line_MHz": 0.406}}}, "ground_state": {"method": "r²SCAN+rVV10", "program": "dft", "energy_above_hull_meV_per_atom": 10, "magnetic_order": "none"}, "notes_on_the_results": {"notes": ["At As, a coarser mesh of k-points changes the gradient by 6%.", "By Löwdin's projections, As's p orbital along the axis of Vzz holds 1.31 electrons, and the two across it 1.31 each on average. These counts move charge from anions to cations, so they compare only between sites with like neighbours, and to about 0.03 electron. In our tests an imbalance of under 0.2 electron followed the gradient poorly.", "At La1, La2, Se, S1 and S2, a coarser mesh of k-points may change the gradient by up to a quarter, or by 0.04 × 10²¹ V/m² where it is small.", "Where the asymmetry is near 1, Vzz's sign and axis say little."]}, "run_times": {"this_property": ["r²SCAN+rVV10 single point with electric field gradients, 2 runs (8 atoms): 20 s (864 k-points) and 35 s (1,760 k-points) on 16 vCPUs (AMD EPYC).", "r²SCAN+rVV10 single point (8 atoms, 384 k-points): 17 s on 16 vCPUs (AMD EPYC).", "Together these used 19 vCPU-minutes."]}}